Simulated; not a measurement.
{"formula": "Ce3Y2PuS6", "space_group": "C2/m", "property": "relaxed structure and formation energy", "method": {"name": "r²SCAN", "program": "dft", "known_error": "On compounds of Pa to Cm in our tests, with or without rVV10, it missed over 50 measured formation enthalpies by 0.07 to 0.08 eV per atom and 147 volumes by 2.2% on average."}, "notes": ["A learned potential took the relaxation's first steps, and DFT finished it. No distortion of lower symmetry was looked for, except any that an order of spins or orbitals brings, so the crystal may be unstable against one.", "The hull is built from a list of measured and predicted phases of these elements, in the same method. Most of those were relaxed by a learned potential and then loosely by DFT, which in a few left the potential's cell as it was.", "In our tests the cohesive energies of 22 transition metals missed by 0.4 eV per atom on average, and a compound carries its elements' errors in proportion.", "In our tests the cohesive energies of Th to Cm missed by up to 1 eV per atom.", "The density takes Pu's mass number as 244.", "The states at the Fermi level are averaged over about 0.1 eV.", "A label such as Ce1 counts that element's sites, in the structure's order.", "Our list of phases has no other structure of this formula, so none was compared.", "r²SCAN leaves the 4f electron of trivalent Ce at the Fermi level, which can make an insulator a metal. A partly filled 4f shell has several states in r²SCAN, and a calculation can end in one that is up to 0.1 eV per atom above the lowest.", "A partly filled 5f shell has several states in r²SCAN, and a calculation can end in one that is up to 0.1 eV per atom above the lowest, with another gap and another ranking of the magnetic orders. In our tests, r²SCAN's volumes for metals with moments on plutonium ran from 6% too small to 10% too large.", "The moments on plutonium are the spins alone, without the orbital moment, which opposes the spin and is usually as large or larger. The real moments on plutonium, and their order, may be quite different, and in many such metals they vanish. With five 5f electrons plutonium's real moment is about 1 μB at most, and with six it is zero, so a larger spin here doesn't mean a larger real moment.", "Plutonium has no stable isotope, so this crystal is radioactive.", "Spin–orbit coupling, which is left out, splits the 5f bands of plutonium, and DFT can miss strong correlation in them, so the real states at the Fermi level may be quite different.", "r²SCAN can give a metal moments that are too large, or that the real one lacks, and can choose the wrong order.", "The moment on Ce is the spin alone, without the orbital moment, which opposes the spin and is usually larger."], "caution": "Some of these results are doubtful; see the notes after them.", "values": {"formation_energy_eV_per_atom": -2.298, "energy_above_hull_meV_per_atom": 7, "cohesive_energy_eV_per_atom": 5.73, "band_gap_eV": 0.0, "states_at_fermi_level_per_eV_per_atom": 0.63, "unenhanced_sommerfeld_coefficient_mJ_per_K2_per_mol_of_atoms": 1.49, "density_g_per_cm3": 6.24, "volume_Å3_per_atom": 22.93, "magnetic_order": "ferrimagnetic", "kind_of_order_is_decided_in_this_method": false, "net_moment_μB_per_formula_unit": 2.25, "dimensions_of_bonding": 3, "is_polar": false, "nearest_neighbours_Å": {"Y–S": 2.78, "Pu–S": 2.81, "Ce–S": 2.87}, "neighbours": {"Ce1": "6 S (2 at 2.87 and 4 at 2.90 Å) [CeS₆ octahedron]", "Ce2": "6 S (2 at 2.88 and 4 at 2.90 Å) and 6 Ce at 3.98 to 4.03 Å [CeS₆ octahedron, angles 87 to 93°]", "Y": "6 S at 2.78 Å [YS₆ octahedron]", "Pu": "6 S (2 at 2.81 and 4 at 2.82 Å) [PuS₆ octahedron]", "S1": "2 Y at 2.78 Å, 1 Pu at 2.81 Å and 3 Ce (1 at 2.87 and 2 at 2.90 Å)", "S2": "2 Y at 2.78 Å, 1 Pu at 2.82 Å and 3 Ce (1 at 2.88 and 2 at 2.90 Å)"}, "lowest_mixture_of_other_formulas": [{"formula": "CeS", "space_group": "Fm-3m", "share_of_atoms": 0.333, "formation_energy_eV_per_atom": -2.349, "structure_is_from": "the Materials Project"}, {"formula": "CeYS2", "space_group": "R-3m", "share_of_atoms": 0.333, "formation_energy_eV_per_atom": -2.317, "structure_is_by_analogy": true}, {"formula": "YPuS2", "space_group": "R-3m", "share_of_atoms": 0.333, "formation_energy_eV_per_atom": -2.249, "structure_is_by_analogy": true}], "energy_above_that_mixture_meV_per_atom": 7}, "structure": {"cell": {"a": 6.928, "b": 12.044, "c": 6.99, "beta": 109.31}, "sites": [["Ce", "2a", 0, 0, 0], ["Ce", "4g", 0, 0.335, 0], ["Y", "4h", 0, 0.1667, 0.5], ["Pu", "2d", 0, 0.5, 0.5], ["S", "4i", 0.2406, 0, 0.7356], ["S", "8j", 0.2478, 0.3311, 0.7375]], "relaxed_in": "r²SCAN", "before_relaxation": {"source": "a calculated one from the Alexandria database", "left_out_as_compressed": true, "compared_with": "the relaxed cell, which is over 3% larger"}}, "notes_on_the_results": {"notes": ["Through its 6 S, each Ce shares edges with 6 Ce, 4 Y and 2 Pu, and corners with 4 Y and 2 Pu. Through its 6 S, Y shares edges with 6 Ce, 3 Y and 3 Pu, and corners with 6 Ce. Through its 6 S, Pu shares edges with 6 Ce and 6 Y, and corners with 6 Ce.", "The formation energy is relative to fcc Ce, hcp Y (ferromagnetic in r²SCAN, unlike the real metal; the moments lower that metal by about 40 meV per Y atom), distorted δ-Pu (not its usual form, antiferromagnetic in r²SCAN, unlike the real metal) and orthorhombic S₈.", "The magnetic order is undecided, since the runs disagree on how the lowest states rank.", "Its bands and formation energy have no values with spin–orbit coupling, since the run with it ended with other moments than the run without, which may or may not be the coupling's doing. Those runs have no gap, with the coupling or without it."]}, "run_times": {"relaxation_and_ground_state": ["The learned potential PET-OMat, first guess at the structure, which DFT may not use (12 atoms): 11 s on 4 vCPUs (AMD EPYC).", "r²SCAN single point (12 atoms, 36 k-points, spin-polarised): 5.1 min on 4 vCPUs (Intel Xeon).", "r²SCAN single point, 26 runs (spin-polarised): from 29 s (12 atoms, 5×5×5 k-mesh, light settings) to 62 min (24 atoms, 90 k-points, light settings) on 16 vCPUs, summing to 3.9 h.", "r²SCAN single point, 2 runs (24 atoms, spin-polarised): 35 min (144 k-points) and 95 min (168 k-points) on 32 vCPUs (Intel Xeon).", "r²SCAN relaxation, with its SCF unconverged, 5 runs (spin-polarised): from 90 s (12 atoms, 180 k-points) to 8.0 min (24 atoms, 90 k-points) on 16 vCPUs, summing to 26 min.", "r²SCAN relaxation (12 atoms, 180 k-points, spin-polarised, 6 steps): 26 min on 16 vCPUs (Intel Xeon).", "r²SCAN relaxation, 4 runs (spin-polarised): from 21 min (12 atoms, 7×7×7 k-mesh, 4 steps) to 62 min (24 atoms, 90 k-points, 7 steps) on 32 vCPUs (Intel Xeon), summing to 2.6 h.", "r²SCAN single point, with its SCF unconverged, 2 runs (24 atoms, spin-polarised): 6.0 min (72 k-points, light settings) and 19 min (144 k-points) on 16 vCPUs (Intel Xeon).", "r²SCAN single point with band energies, with its SCF unconverged, 3 runs (24 atoms, 144 k-points, bands at 147 k-points, spin-polarised): 13 to 23 min each on 16 vCPUs (Intel Xeon), summing to 51 min.", "r²SCAN single point with band energies, 2 runs (24 atoms, 144 k-points, bands at 147 k-points, spin-polarised): 19 to 49 min each on 32 vCPUs (Intel Xeon).", "r²SCAN single point with density of states (24 atoms, 40 k-points, 320-point k-mesh for the density of states, spin-polarised): 15 min on 16 vCPUs (Intel Xeon).", "r²SCAN+SOC single point with density of states, with its SCF unconverged (24 atoms, 40 k-points, 320-point k-mesh for the density of states): 1.7 h on 16 vCPUs (Intel Xeon).", "r²SCAN+SOC single point with density of states (24 atoms, 40 k-points, 320-point k-mesh for the density of states): 82 min on 32 vCPUs (Intel Xeon).", "Together these used 361 vCPU-hours."]}}